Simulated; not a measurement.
{"formula": "Y5ScCu6", "space_group": "Immm", "property": "electric field gradients and quadrupole couplings", "method": {"name": "r²SCAN", "program": "dft", "known_error": "In our tests on 74 crystals, 83 quadrupole couplings of various elements lay typically 10% from the measured ones, and within 25% four times in five, though small ones can be far off."}, "notes": ["The gradients are for atoms at rest. Vzz is the tensor's principal value of largest size. A coupling is the size of eQVzz/h, for the isotope's tabulated quadrupole moment Q (Stone, IAEA, INDC(NDS)-0833, 2021). A site's number counts its element's sites in the structure's order."], "caution": "Some of these results are doubtful; see the notes after them.", "values": {"sites": {"Y1": {"Vzz_1e21_V_per_m2": -3.33, "asymmetry": 0.24}, "Y2": {"Vzz_1e21_V_per_m2": 1.44, "asymmetry": 0.53}, "Y3": {"Vzz_1e21_V_per_m2": -0.75, "asymmetry": 0.61}, "Sc": {"Vzz_1e21_V_per_m2": 0.57, "asymmetry": 0.29, "isotope": "45Sc", "quadrupole_coupling_size_MHz": 3.01, "highest_NQR_line_MHz": 0.639}, "Cu1": {"Vzz_1e21_V_per_m2": 0.83, "asymmetry": 0.29, "Vzz_axis": "along c", "isotope": "63Cu", "quadrupole_coupling_size_MHz": 4.39, "highest_NQR_line_MHz": 2.23}, "Cu2": {"Vzz_1e21_V_per_m2": -0.55, "asymmetry": 0.81, "Vzz_axis": "at 22° to its shortest bond (to Sc)", "isotope": "63Cu", "quadrupole_coupling_size_MHz": 2.92, "highest_NQR_line_MHz": 1.61}}}, "structure": {"cell": {"a": 4.835, "b": 6.862, "c": 14.548}, "sites": [["Y", "2a", 0, 0, 0], ["Y", "4i", 0, 0, 0.3318], ["Y", "4j", 0.5, 0, 0.1653], ["Sc", "2d", 0.5, 0, 0.5], ["Cu", "4h", 0, 0.2259, 0.5], ["Cu", "8l", 0, 0.2646, 0.1595]], "relaxed_in": "r²SCAN", "starting_structure": "a calculated one from the Alexandria database"}, "ground_state": {"method": "r²SCAN", "program": "dft", "energy_above_hull_meV_per_atom": 27, "magnetic_order": "none"}, "notes_on_the_results": {"notes": ["At Cu1, a coarser mesh of k-points changes the gradient by 6%.", "By Löwdin's projections, Cu1's d orbitals hold 9.70 electrons, and dxy + dx²−y² − (dxz + dyz)/2 − dz² is 0.00, with z along the axis of Vzz; Cu2's d orbitals hold 9.70 electrons, and dxy + dx²−y² − (dxz + dyz)/2 − dz² is 0.00, with z along the axis of Vzz. These counts move charge from anions to cations, so they compare only between sites with like neighbours, and to about 0.03 electron. A positive imbalance makes Vzz more positive, but uneven p orbitals, which aren't counted, often outweigh it.", "At Y1, Y2, Y3 and Sc, a coarser mesh of k-points may change the gradient by up to a quarter, or by 0.04 × 10²¹ V/m² where it is small.", "Where the asymmetry is near 1, Vzz's sign and axis say little."]}, "run_times": {"this_property": ["r²SCAN single point with electric field gradients, 2 runs (12 atoms): 14 s (432 k-points) and 26 s (960 k-points) on 16 vCPUs (AMD EPYC).", "r²SCAN single point (12 atoms, 432 k-points): 16 s on 16 vCPUs (AMD EPYC).", "Together these used 15 vCPU-minutes."]}}